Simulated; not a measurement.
{"formula": "BaRhIrSb2", "space_group": "I-4m2", "property": "relaxed structure and formation energy", "method": {"name": "r²SCAN+rVV10", "program": "dft"}, "notes": ["A learned potential took the relaxation's first steps, and DFT finished it. No distortion of lower symmetry was looked for, except any that an order of spins or orbitals brings, so the crystal may be unstable against one.", "The values with spin–orbit coupling rest on a further run, with no atom moved. All the others leave it out.", "The hull is built from a list of measured and predicted phases of these elements, in the same method. Most of those were relaxed by a learned potential and then loosely by DFT, which in a few left the potential's cell as it was.", "In our tests the cohesive energies of 22 transition metals missed by 0.4 eV per atom on average, and a compound carries its elements' errors in proportion.", "The states at the Fermi level are averaged over about 0.1 eV.", "The formation energy is relative to bcc Ba, fcc Rh, fcc Ir and rhombohedral Sb.", "Our list of phases has no other structure of this formula, so none was compared."], "structure": {"cell": {"a": 4.228, "c": 13.704}, "sites": [["Ba", "2a", 0, 0, 0], ["Rh", "2c", 0, 0.5, 0.25], ["Ir", "2d", 0, 0.5, 0.75], ["Sb", "4e", 0, 0, 0.36]], "relaxed_in": "r²SCAN+rVV10", "before_relaxation": {"source": "a calculated one from the Alexandria database", "space_group": "I-4m2", "cell": {"a": 4.299, "c": 13.712}, "sites": [["Ba", "2a", 0, 0, 0], ["Rh", "2c", 0, 0.5, 0.25], ["Ir", "2d", 0, 0.5, 0.75], ["Sb", "4e", 0, 0, 0.36]]}}, "values": {"formation_energy_eV_per_atom": -0.662, "energy_above_hull_meV_per_atom": 58, "cohesive_energy_eV_per_atom": 4.91, "band_gap_eV": 0.0, "states_at_fermi_level_per_eV_per_atom": 0.52, "unenhanced_sommerfeld_coefficient_mJ_per_K2_per_mol_of_atoms": 1.22, "density_g_per_cm3": 9.16, "volume_Å3_per_atom": 24.5, "magnetic_order": "none", "formation_energy_with_spin_orbit_eV_per_atom": -0.652, "band_gap_with_spin_orbit_eV": 0.0, "states_at_fermi_level_with_spin_orbit_per_eV_per_atom": 0.53, "dimensions_of_bonding": 3, "is_polar": false, "nearest_neighbours_Å": {"Ir–Sb": 2.6, "Rh–Sb": 2.6, "Ba–Sb": 3.55}, "neighbours": {"Ba": "8 Sb at 3.55 Å, 4 Rh at 4.03 Å, 4 Ir at 4.03 Å and 4 Ba at 4.23 Å", "Rh": "4 Sb at 2.60 Å and 4 Ir at 2.99 Å", "Ir": "4 Sb at 2.60 Å and 4 Rh at 2.99 Å", "Sb": "2 Rh at 2.60 Å, 2 Ir at 2.60 Å and 4 Ba at 3.55 Å"}, "shortest_distances_of_other_pairs_Å": {"Sb–Sb": 3.84}, "lowest_mixture_of_other_formulas": [{"formula": "BaRh2Sb2", "space_group": "C2/c", "share_of_atoms": 0.5, "formation_energy_eV_per_atom": -0.811, "structure_is_from": "our own calculations"}, {"formula": "BaIrSb2", "space_group": "Cmcm", "share_of_atoms": 0.4, "formation_energy_eV_per_atom": -0.787, "structure_is_from": "OQMD"}, {"formula": "Ir", "share_of_atoms": 0.1}], "energy_above_that_mixture_meV_per_atom": 58}, "notes_on_the_results": {"notes": ["No lower state came from starting with parallel or opposed spins."], "on_the_method": {"known_error": "On compounds with a large volume per atom in our tests, it missed measured formation enthalpies by 0.06 eV per atom and volumes by 1.7% on average. Its competing phases and elements may have used any of our builds. Put on one zero, their energies agreed within 0.13 meV per atom in nine of ten, but about one magnetic run in fifty ended in another state."}}, "run_times": {"relaxation_and_ground_state": ["The learned potential PET-MAD, first guess at the structure, which DFT may not use (5 atoms): 14 s on 4 vCPUs (AMD EPYC).", "r²SCAN+rVV10 single point, 7 runs: from 8 s (5 atoms, 288 k-points, light settings) to 20 s (10 atoms, 144 k-points, spin-polarised, light settings) on 4 vCPUs (AMD EPYC), summing to 97 s.", "r²SCAN+rVV10 single point, 2 runs (10 atoms, 144 k-points, spin-polarised, light settings): 12 to 14 s each on 16 vCPUs (AMD EPYC).", "r²SCAN+rVV10 relaxation (5 atoms, 288 k-points, 5 steps): 17 s on 4 vCPUs (AMD EPYC).", "r²SCAN+rVV10 single point with band energies (5 atoms, 400 k-points, bands at 172 k-points): 27 s on 4 vCPUs (AMD EPYC).", "r²SCAN+rVV10 single point with density of states (5 atoms, 147 k-points, 1,176-point k-mesh for the density of states): 18 s on 4 vCPUs (AMD EPYC).", "r²SCAN+rVV10+SOC single point with density of states (5 atoms, 147 k-points, 1,176-point k-mesh for the density of states): 19 s on 16 vCPUs (AMD EPYC).", "Together these used 24 vCPU-minutes."]}}